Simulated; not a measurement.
{"formula": "BiGeF5", "space_group": "P1", "property": "electric field gradients and quadrupole couplings", "method": {"name": "r²SCAN", "program": "dft", "known_error": "In our tests on 74 crystals, 83 quadrupole couplings of various elements lay typically 10% from the measured ones, and within 25% four times in five, though small ones can be far off."}, "notes": ["The gradients are for atoms at rest. Vzz is the tensor's principal value of largest size. A coupling is the size of eQVzz/h, for the isotope's tabulated quadrupole moment Q (Stone, IAEA, INDC(NDS)-0833, 2021, and for Bi arXiv:2503.19488). A site's number counts its element's sites in the structure's order. The gradients are calculated with harder PAW data than usual, which can change the gradients at elements other than Bi by about a tenth.", "Spin–orbit coupling is left out, which can move the gradients at and beside Bi. In our tests it moved some heavy elements' by next to nothing, and Bi's in Bi₂Se₃ by over half.", "The remaining notes are on the crystal's structure and ground state.", "Without spin–orbit coupling, the gap in r²SCAN of a compound of Pb, Bi or Po can be far wider than the real one, as it is in PbTe and Bi₂Te₃.", "With spin–orbit coupling a gap in r²SCAN is usually too narrow, so it needn't be nearer the real one than the gap without."], "caution": "Some of these results are doubtful; see the notes after them.", "values": {"sites": {"Bi1": {"Vzz_1e21_V_per_m2": -29.5, "asymmetry": 0.95, "Vzz_axis": "at 34° to its shortest bond (to F)", "isotope": "209Bi", "quadrupole_coupling_size_MHz": 301, "highest_NQR_line_MHz": 46.4}, "Bi2": {"Vzz_1e21_V_per_m2": -21.1, "asymmetry": 0.93, "Vzz_axis": "towards a neighbouring F", "isotope": "209Bi", "quadrupole_coupling_size_MHz": 215, "highest_NQR_line_MHz": 33.2}, "Ge1": {"Vzz_1e21_V_per_m2": -16.7, "asymmetry": 0.34, "isotope": "73Ge", "quadrupole_coupling_size_MHz": 78.9, "highest_NQR_line_MHz": 13.0}, "Ge2": {"Vzz_1e21_V_per_m2": -18.3, "asymmetry": 0.38, "isotope": "73Ge", "quadrupole_coupling_size_MHz": 86.7, "highest_NQR_line_MHz": 14.3}, "F1": {"Vzz_1e21_V_per_m2": 9.52, "asymmetry": 0.58}, "F2": {"Vzz_1e21_V_per_m2": 10.5, "asymmetry": 0.28}, "F3": {"Vzz_1e21_V_per_m2": 11.9, "asymmetry": 0.17}, "F4": {"Vzz_1e21_V_per_m2": 6.89, "asymmetry": 0.2}, "F5": {"Vzz_1e21_V_per_m2": 8.49, "asymmetry": 0.73}, "F6": {"Vzz_1e21_V_per_m2": 11.0, "asymmetry": 0.01}, "F7": {"Vzz_1e21_V_per_m2": 9.06, "asymmetry": 0.76}, "F8": {"Vzz_1e21_V_per_m2": 9.21, "asymmetry": 0.27}, "F9": {"Vzz_1e21_V_per_m2": 11.9, "asymmetry": 0.13}, "F10": {"Vzz_1e21_V_per_m2": 11.4, "asymmetry": 0.2}}}, "structure": {"cell": {"a": 4.938, "b": 6.8, "c": 7.163, "alpha": 97.31, "beta": 107.9, "gamma": 93.8}, "sites": [["Bi", "1a", 0, 0, 0], ["Bi", "1a", 0.4874, 0.4942, 0.0231], ["Ge", "1a", 0.1819, 0.736, 0.4634], ["Ge", "1a", 0.7424, 0.2378, 0.561], ["F", "1a", 0.0941, 0.2777, 0.7887], ["F", "1a", 0.1046, 0.9684, 0.3376], ["F", "1a", 0.0682, 0.8384, 0.6738], ["F", "1a", 0.1177, 0.6597, 0.0518], ["F", "1a", 0.3078, 0.3032, 0.1862], ["F", "1a", 0.5937, 0.4268, 0.6988], ["F", "1a", 0.6308, 0.0429, 0.6954], ["F", "1a", 0.6102, 0.8367, 0.9966], ["F", "1a", 0.7506, 0.2293, 0.0717], ["F", "1a", 0.7841, 0.6256, 0.3326]], "relaxed_in": "r²SCAN", "starting_structure": "a calculated one from the Alexandria database"}, "ground_state": {"method": "r²SCAN", "program": "dft", "energy_above_hull_meV_per_atom": 47, "magnetic_order": "none"}, "notes_on_the_results": {"notes": ["By Löwdin's projections, Bi1's p orbital along the axis of Vzz holds 0.44 electrons, and the two across it 0.40 each on average; Bi2's p orbital along the axis of Vzz holds 0.44 electrons, and the two across it 0.40 each on average. These counts move charge from anions to cations, so they compare only between sites with like neighbours, and to about 0.03 electron. In our tests an imbalance of under 0.2 electron followed the gradient poorly.", "Where the asymmetry is near 1, Vzz's sign and axis say little.", "The remaining notes are on the crystal's structure and ground state.", "The crystal's relaxation moved far from the starting structure."]}, "run_times": {"this_property": ["r²SCAN single point with electric field gradients (14 atoms, 200 k-points, 800 eV cutoff): 50 s on 16 vCPUs (AMD EPYC).", "r²SCAN single point (14 atoms, 200 k-points): 19 s on 16 vCPUs (AMD EPYC).", "Together these used 18 vCPU-minutes."]}}